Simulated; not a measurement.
{"formula": "CaZrO3", "space_group": "Pnma", "property": "the thermal expansion, the Grüneisen parameter, and the volume and bulk modulus when warm", "method": {"name": "quasi-harmonic phonons, starting from the crystal as relaxed in r²SCAN", "program": "The DFT code; the learned potential PET-OMAD; the learned potential PET-MAD; the learned potential PET-OMat", "settings": {"functional": "r2SCAN", "axes": false}, "run_in": "r²SCAN", "by_quantity": ["bulk modulus: r²SCAN, Reuss's bound at 300 K", "Grüneisen parameter: r²SCAN, quasi-harmonic to first order, at 300 K", "heat capacity: r²SCAN, quasi-harmonic to first order, at constant pressure, with the electrons' part, if any, at 300 K", "linear thermal expansion: r²SCAN, quasi-harmonic to first order, at 300 K; a mean over directions", "mean linear thermal expansion: r²SCAN, quasi-harmonic to first order; a mean over directions"], "in_general": "Phonons at a few wavevectors are calculated with the crystal pulled and pushed, after relaxing it in the chosen functional. Grüneisen's relation gives the expansion, at the volume of 0 K. Further anharmonicity and magnetic disorder are left out. For 50 simple crystals at 300 K, PBEsol and r²SCAN were typically 5–10% off measurement, and one time in ten a quarter off (Adachi, 2009; Corruccini and Gniewek, 1961; others). The DFT code gives the forces and stresses. Our own scripts take the compliance and the phonons by finite differences, and sum over the modes. Learned potentials, on structures that they relaxed, usually guide the choice of wavevectors and swelling.", "caveats": ["Learned potentials only chose its wavevectors and screened its stability.", "This first-order formula was chosen here over the full quasi-harmonic one because it matched measured expansions better, and this crystal may have been among those compared."]}, "caution": "Some of these results are doubtful; see the notes after them.", "values": {"mean_linear_thermal_expansion_at_300_K_by_r²SCAN_in_10⁻⁶/K": 8.6, "mean_linear_thermal_expansion_from_300_to_1000_K_by_r²SCAN_in_10⁻⁶/K": 9.8, "mean_Grüneisen_parameter_at_300_K_by_r²SCAN": 1.59, "thermal_pressure_coefficient_at_300_K_by_r²SCAN_in_MPa/K": 4.1, "Reuss_bulk_modulus_at_300_K_by_r²SCAN_in_GPa": "156.8 (and 163.0 at 0 K without vibrations)", "heat_capacity_at_constant_pressure_at_300_K_by_r²SCAN_in_J/(K·mol_of_atoms)": 20.4, "volume_at_300_K_with_vibrations_by_r²SCAN_in_Å³_per_atom": "13.04 (and 12.90 without them)", "mean_linear_thermal_expansion_at_300_K_in_the_full_quasi-harmonic_approximation_by_r²SCAN_in_10⁻⁶/K": 8.9, "share_of_the_positive_part_of_the_expansion_at_300_K_that_modes_with_a_negative_Grüneisen_parameter_cancel_by_r²SCAN_in_%": 0}, "structure": {"cell": {"a": 5.771, "b": 8.013, "c": 5.579}, "sites": [["Ca", "4c", 0.0516, 0.25, 0.4862], ["Zr", "4a", 0, 0, 0], ["O", "4c", 0.4583, 0.25, 0.6078], ["O", "8d", 0.2002, 0.5573, 0.6975]], "relaxed_in": "r²SCAN", "starting_structure": "a measured one from the Crystallography Open Database"}, "notes_on_the_results": {"notes": ["Thermal expansion, quasi-harmonic to first order, in the DFT code with r²SCAN. The phonons are frozen waves at one special wavevector, in a supercell of 40 atoms, with the crystal pulled and pushed by up to 0.8%. The wavevectors were chosen by the learned potentials PET-OMAD and PET-MAD, which give 8.1 and 8.0 × 10⁻⁶/K for the mean coefficient, on structures that the potentials relaxed and DFT didn't. In our tests such a set typically missed a denser one's mean coefficient by 1%, and one time in ten by 4%.", "At 300 K the mean linear coefficient is 8.6 × 10⁻⁶/K. The mean coefficient is 3.8 at 100 K, 7.1 at 200 K, 9.3 at 400 K, 9.7 at 500 K, 10.0 at 700 K, 10.2 at 1000 K and 10.3 at 1300 K, and averages 9.8 from 300 to 1000 K. The modes and the stiffness are kept as at 0 K, so a real crystal's coefficient usually rises further when hot.", "At 300 K the coefficient is the mean Grüneisen parameter, 1.59, times the heat capacity, 2.58 J/(K cm³), over three times the bulk modulus, 159.3 GPa by Reuss's bound, all at the volume that zero-point motion gives at 0 K. The first two multiply to the thermal pressure coefficient, by which the pressure rises at fixed volume: 4.10 MPa/K. The full quasi-harmonic approximation, which lets the crystal soften as it swells and here, as a simplification, takes each frequency as a straight line in the strain, gives 8.9 × 10⁻⁶/K, and in insulators tends to overshoot.", "The lowest third of the modes, at 146 cm⁻¹ on average and with 40% of their kinetic energy on Zr, have a Grüneisen parameter of 1.68, and add 3.6 × 10⁻⁶/K to the mean coefficient. For the middle third (294 cm⁻¹, 71% on O) those are 1.67 and 3.2, and for the highest (515 cm⁻¹, 85% on O) 1.33 and 1.8. In our test, a finer set of wavevectors typically moved such a parameter by under 0.1, but by up to 0.4, and a frequency by up to 6%. No mode at these wavevectors has a negative Grüneisen parameter.", "Zero-point motion changes the static crystal's volume by +0.68%, and warming to 300 K by a further +0.45%, which makes 13.04 Å³ per atom. That takes the bulk modulus from the static crystal's 163.0 GPa to 156.8. The heat capacity at 300 K is 20.1 J/(K·mol of atoms) at constant volume, and 20.4 at constant pressure.", "The calculated modes' frequencies follow, in cm⁻¹ at the volume of 0 K, with each one's Grüneisen parameter under an even pressure in brackets. At q = (1/2, 0, 1/2): 2 × 65 (3.16), 2 × 99 (0.69), 2 × 125 (0.89), 2 × 130 (1.41), 2 × 148 (1.06), 2 × 149 (2.47), 2 × 153 (2.41), 2 × 188 (1.64), 2 × 200 (1.45), 2 × 203 (1.63), 2 × 229 (0.83), 2 × 242 (1.36), 2 × 247 (0.21), 2 × 257 (1.66), 2 × 273 (2.45), 2 × 299 (2.63), 2 × 307 (1.78), 2 × 351 (2.16), 2 × 363 (1.82), 2 × 374 (2.04), 2 × 394 (0.95), 2 × 397 (0.87), 2 × 448 (2.04), 2 × 467 (1.13), 2 × 471 (1.36), 2 × 480 (1.77), 2 × 504 (1.19), 2 × 533 (1.80), 2 × 716 (1.06), 2 × 738 (1.06). Here q is in the reciprocal axes of the conventional cell.", "In DFT the crystal is stable at the wavevectors that were calculated, near the volume that zero-point motion gives it, and hasn't been tested elsewhere. It is stable throughout the zone in the learned potentials PET-OMAD, PET-MAD and PET-OMat, on structures that the potentials relaxed and DFT didn't. Left out are defects, melting and other changes of phase, and any anharmonicity beyond the modes' shift with strain."], "on_the_method": {"caveats": ["The wavevectors were chosen by the learned potentials PET-OMAD and PET-MAD, which give 8.1 and 8.0 × 10⁻⁶/K for the mean coefficient, on structures that the potentials relaxed and DFT didn't. In our tests such a set typically missed a denser one's mean coefficient by 1%, and one time in ten by 4%.", "For the middle third (294 cm⁻¹, 71% on O) those are 1.67 and 3.2, and for the highest (515 cm⁻¹, 85% on O) 1.33 and 1.8. In our test, a finer set of wavevectors typically moved such a parameter by under 0.1, but by up to 0.4, and a frequency by up to 6%."]}}, "run_times": {"this_calculation": ["The learned potential PET-OMAD, relaxation, and quasi-harmonic phonons in supercells (20-atom unit cell): 76 s on 4 vCPUs (Intel Xeon).", "The learned potential PET-MAD, relaxation, and quasi-harmonic phonons in supercells (20-atom unit cell): 1.7 min on 4 vCPUs (Intel Xeon).", "The learned potential PET-OMat, relaxation, and quasi-harmonic phonons in supercells (20-atom unit cell): 77 s on 4 vCPUs (Intel Xeon).", "r²SCAN single point, 24 runs (20 atoms, 96 k-points): 11 to 31 s each on 4 vCPUs (AMD EPYC), summing to 7.8 min.", "r²SCAN single point, 20 runs (40 atoms, 16 k-points): 7 to 40 s each on 16 vCPUs, summing to 5.2 min.", "Together these used 2.2 vCPU-hours."]}}